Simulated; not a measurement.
{"formula": "CrXeF6", "space_group": "P2_1/c", "property": "orbital make-up of the electronic states", "method": {"name": "r²SCAN+U+rVV10 (U = 1 eV on Cr), with Löwdin's projections of the states", "program": "our DFT code", "known_error": "In our tests on eleven compounds of Cr to Ni, VASP's U, which acts on other orbitals than our DFT code's, gave the d states 1 to 9 points more of the valence edge, in one made the lowest empty state another band's, and moved the d states' centre up by up to 0.4 eV and the anion's p down by up to 0.6 in the five where those were compared, while another choice of orbitals often changes a share by 10 to 60% of itself."}, "notes": ["Our DFT code projects the states on free atoms' orbitals, made orthogonal by Löwdin's method, and our own script averages over energy, so counts and shares are approximate.", "A shell's centre is the mean energy of the middle 80% of its filled states, over all its element's atoms, and its marks are the means around their 10% and 90% points. Its count includes its share of the bonds, so a formally empty shell has one too.", "What a shell has below the lowest energy that is counted, as in the 2s bands of N, O and F, is left out, so its count can be short.", "Energies are from the valence-band top, and states are counted down to −12 eV. A shell may have gaps between its marks, so its centre is a mean and needn't be a level. Weight in a distant band can pull a mark far out, and the centre too.", "The U lowers the filled states of the shell that it acts on and raises the empty ones, so these figures depend on its size.", "The shares of the highest filled and the lowest empty state are means over any states that are degenerate with them. Those within 0.3 eV can differ, since a flatter band nearby can outweigh that state.", "The rest of the states lies in shells that aren't named, such as most elements' outer s, or in no orbital, as between the atoms. Most metals' empty p shells aren't projected on, so their neighbours' counts and shares take in part of that weight.", "These states are calculated without spin–orbit coupling, which would split Xe 5p.", "The remaining notes are on the crystal's structure and ground state.", "In our tests on five chlorides and bromides, the gap in r²SCAN with a U was up to 1.5 eV too narrow. We have tested no fluoride, whose gap may be several eV too narrow.", "r²SCAN+U+rVV10 can choose the wrong magnetic order, or give one to a crystal that really has none."], "caution": "The crystal's structure or ground state is in some doubt; see the notes after the results.", "structure": {"cell": {"a": 7.339, "b": 7.192, "c": 12.325, "beta": 126.73}, "sites": [["Cr", "4e", 0.0119, 0.0942, 0.259], ["Xe", "4e", 0.3801, 0.6544, 0.6126], ["F", "4e", 0.0316, 0.1524, 0.8104], ["F", "4e", 0.1037, 0.1553, 0.1602], ["F", "4e", 0.1593, 0.549, 0.1887], ["F", "4e", 0.2715, 0.0475, 0.4087], ["F", "4e", 0.2953, 0.6488, 0.4147], ["F", "4e", 0.4744, 0.6508, 0.7973]], "relaxed_in": "r²SCAN+U+rVV10 (U = 1 eV on Cr)", "starting_structure": "a measured one from the Crystallography Open Database"}, "values": {"filled_shells": {"Cr 3d": {"electrons_per_atom": 3.7, "centre_eV": -3.33, "lower_mark_eV": -5.4, "upper_mark_eV": -0.1}, "Xe 5p": {"electrons_per_atom": 4.6, "centre_eV": -2.59, "lower_mark_eV": -6.0, "upper_mark_eV": -0.9}, "F 2p": {"electrons_per_atom": 5.5, "centre_eV": -3.27, "lower_mark_eV": -5.3, "upper_mark_eV": -1.6}}, "shares_within_0.3_eV_of_the_valence_band_top_percent": {"Cr 3d": 50, "F 2p": 44, "Xe 5p": 2, "the rest": 4}, "shares_within_0.3_eV_of_the_conduction_band_bottom_percent": {"Cr 3d": 63, "F 2p": 32, "Xe 5p": 1, "the rest": 4}, "shares_of_the_highest_filled_state_percent": {"Cr 3d": 48, "F 2p": 45, "Xe 5p": 3, "the rest": 4}, "shares_of_the_lowest_empty_state_percent": {"Cr 3d": 63, "F 2p": 32, "Xe 5p": 1, "the rest": 4}}, "ground_state": {"method": "r²SCAN+U+rVV10", "program": "our DFT code", "energy_above_hull_meV_per_atom": 4, "magnetic_order": "antiferromagnetic"}, "notes_on_the_results": {"notes": ["The remaining notes are on the crystal's structure and ground state.", "Its volume ends 5% smaller than in the measured structure from which it began. The calculation leaves out thermal and zero-point expansion.", "The electrons with a U may settle in several states, and this is the lowest that a search found in this cell."]}, "run_times": {"this_property": ["Our DFT code, r²SCAN+U+rVV10 single point with density of states (32 atoms, 48 k-points, 384-point k-mesh for the density of states, spin-polarised): 9.1 min on 16 vCPUs (AMD EPYC)."]}}